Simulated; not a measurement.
{"material": "amorphous Sc₁O₁.₀₉N₀.₂₇ on GaAs", "family": "amorphous insulators on silicon, germanium and other cubic channels", "design": {"channel": "GaAs", "host": "Sc", "guest": null, "share": 0.1, "nitrogen": 0.2}, "what": "band alignment of amorphous Sc₁O₁.₀₉N₀.₂₇ and GaAs(001), as the mean of 10 stacks", "method": "A stack is periodic, with two abrupt interfaces on GaAs(001), and has no native oxide, interlayer or hydrogen. No fixed charge is added. Both of the channel's faces end in Ga. The insulator has just enough extra anions to take the electrons of the faces' cut bonds. The insulator was melted and quenched between the faces by the learned potential PET-MAD, with every mass set to 25 u, under restraints that keep the channel whole, its back bonds free of anions, the anions apart and the film unpolarised. Then r²SCAN relaxed it for up to about eight steps at one k-point, with the channel's inner planes held, and lined up the two sides by the potentials at their atoms. The insulator's edges are medians over 6 cells of the glass alone, which PET-MAD quenched and r²SCAN relaxed. They are from PBE0 with 1/ε∞ of exact exchange, in one snapshot of PET-MAD's zero-point and 300 K vibrations. The channel's edges are HSE06's at r²SCAN's lattice, with the valence edge raised as spin–orbit coupling raises r²SCAN's. The code is our DFT code, but for the channel's lattice and spin–orbit shift and the glass's ε∞, which are VASP's. VASP is version 6.6.1, in our patched build r9 for the channel, and our patched build r10 for the permittivity. Stacks and cells of the glass are tested by their structures, with limits of our own, and those that fail are left out of the means. A stack fails if no chain of bonds leads through its insulator, if it holds a molecule of N₂, or if it partly crystallised. A cell of the glass fails for either of the last two reasons, and also counts as partly crystallised if neighbouring cations' bond-order vectors q₆ overlap by over 0.5 on average. One with a bond between two anions is also run in r²SCAN on 2×2×2 k-points, and fails unless it has a gap of at least 0.5 eV there. Any that fail several tests are counted under only one. The method's own check against measurements was made without these tests. In 1 of the 6 cells of the glass that count, the relaxation stopped with a force of over 0.1 eV/Å left. The largest is 0.11 eV/Å. PET-MAD gives forces in two ways, as the gradient of its energy and by a quicker direct prediction, which needn't agree with it. The glass alone was quenched with the gradient. The stacks, and the glasses in the method's own check against measurements, were quenched with the direct forces. On average, the middles of the stacks' films are 91% as dense as the glass. The optical permittivity is from r²SCAN in VASP.", "check_against_measurements": {"summary": "This method failed its check, against internal photoemission from one group on 12 channels and photoemission from seven groups on silicon. Between channels, a change in the insulator's conduction edge over the channel's valence edge was 0.68 eV off (root mean square), where 0.5 was allowed and predicting no change gives 0.70. A change of insulator was 0.69 eV off for electrons, against 0.64, and 0.87 for holes, against 0.92. Without silica, both were about twice as far off as predicting no change. Against internal photoemission, the conduction edges of insulators other than silica lay 0.5 eV too low on silicon, on average, and 0.5 eV too high on germanium. Barriers for holes were 0.7 eV too high on average, and Al₂O₃'s and HfO₂'s on silicon 0.9 to 2.3 eV too high. Nine of the alloy channels weren't compared, SiGe among them. The channel's gap, which the barrier for electrons subtracts, is unchecked, as are the density, the permittivity and the bonds.", "properties": {}}, "caveats": ["The potential feels no long-range field, and it sets where the ions near the interface end up, and so the interface's dipole. Melting eight pairs again in r²SCAN moved their mean barriers by up to 0.7 eV, and the standard errors leave that out.", "A stack has a gap if r²SCAN gives it over 0.3 eV at its one k-point. The others are averaged in, and the mean is unsound if they are the majority.", "By our own rule, a cell is partly crystallised if its cations' strongest Bragg peak is over half a perfect crystal's. Glassy ones have 0.15 to 0.4 of it, and some lie between.", "The hybrid's gaps of these glasses can miss those of real films by about 2 eV either way. Silica's is 9.9 eV against a measured 8.9 (Afanas'ev and Stesmans, 2000)."], "percent_of_stacks_with_a_gap": 100.0, "channel_gap_ev": 1.231, "values": {"electron_barrier_ev": 1.685, "hole_barrier_ev": 1.385, "insulator_gap_ev": 4.302, "density_g_cm3": 3.675, "optical_permittivity": 4.837}, "standard_errors_of_sampling": {"electron_barrier_ev": 0.086, "hole_barrier_ev": 0.088, "insulator_gap_ev": 0.068, "density_g_cm3": 0.021, "optical_permittivity": 0.045}, "standard_deviation_between_stacks_ev": 0.189, "with_the_glass_edges_from": {"r2scan": {"electron_barrier_ev": 1.181, "hole_barrier_ev": 0.792}, "hse06": {"electron_barrier_ev": 1.662, "hole_barrier_ev": 1.272}, "dielectric_dependent_pbe0_at_rest": {"electron_barrier_ev": 1.849, "hole_barrier_ev": 1.459}}, "tests_of_the_structures": {"stacks": {"calculated": 10, "passed": 10}, "cells_of_the_glass": {"calculated": 6, "passed": 6}}, "definitions": "The barrier for holes is the channel's valence edge less the insulator's, and that for electrons is the insulator's conduction edge less the channel's. By our own rule, the glass's valence edge passes over one filled level for every 20 anions, which in oxides usually puts it 0.2 to 0.7 eV under the highest, and with nitrogen can put it further. Its conduction edge passes over up to as many empty levels that are spread over fewer than ten atoms.", "run_times": ["r²SCAN and HSE06 on the channel's crystal in our DFT code (8 atoms): 46 s on 16 vCPUs (Intel Xeon).", "melt and quench of the insulator on the channel with PET-MAD, 10 runs (236 atoms): 673 to 1,455 s each on 16 vCPUs (AMD EPYC, Intel Xeon).", "r²SCAN relaxation of the stack in our DFT code, 10 runs (236 atoms): 193 to 364 s each on 16 vCPUs (AMD EPYC).", "melt, quench and vibrations of the glass with PET-MAD, on its energy's gradient, 6 runs (111 atoms): 4,230 to 4,331 s each on 4 vCPUs (AMD EPYC).", "r²SCAN relaxation of the glass in our DFT code, 6 runs (111 atoms): 90 to 473 s each on 16 vCPUs (AMD EPYC).", "levels of the glass in our DFT code, once with HSE06 and twice with dielectric-dependent PBE0, 6 runs (111 atoms): 248 to 349 s each on 16 vCPUs (AMD EPYC, Intel Xeon)."]}